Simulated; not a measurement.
{"material": "NiAl(110) on Ta-ended TaN(10−11) (tungsten carbide structure)", "family": "metal films on conducting carbides and nitrides", "design": {"metal": "NiAl(110)", "substrate": "theta-TaN(10-11):Ta"}, "interface": "NiAl(110) on Ta-ended TaN(10−11) (tungsten carbide structure)", "metal_structure": "caesium chloride", "model": "A clean film on a clean face, at 0 K. It is strained to a common cell with at least six of its atoms to a layer, and never to a smaller one or a multiple of that, even where the two lattices match, so it usually meets the face at many different sites. The work of adhesion is the work to part them, or twice the metal's surface energy if that is less. The contact angle follows from it by the Young–Dupré equation.", "method": "r²SCAN+rVV10 with PAW at 450 eV, in the DFT code. The learned potential PET-MAD searched for the face's reconstruction and the film's placing, and DFT relaxed the lowest that it found, with the ceramic's lower half held and the film's outer layers rigid. There is no dipole correction. Each material's crystal and surface energy, and an insulator's band edges, were calculated once beforehand, and aren't among this design's timed runs.", "check_against_measurements": {"summary": "The work of adhesion was compared with published wetting, mostly read at second hand (Samsonov 1980, Xiao 1996, Nicholas 1998, Frage 2002, and others). Nearly all is of liquid drops, whose works were divided by 0.78, the median ratio of the liquids' measured tensions to the calculated surface energies. Only six pairs on these crystals were scored, too few for a verdict. Changes between Ag, Cu, Co and Ni on TiN were 0.89 J/m² off, against 1.68 for predicting none. The one change of substrate was 2.7 J/m² off, against a single doubtful angle for Co on ZrN, so the least change is supported only for a change of metal. On TiN and TiC, Ag, Cu, Co and Sn came out 0.5 to 1.2 J/m² too high. Pairs that reacted in the laboratory or were disputed were left out, though some are allowed here, such as Co on TiC. The angle was not scored, and the height is unchecked. Those six are all on the rock salt structure. Two that were found later, Cu on Mo₂C and Ag on Ti₂SnC, were missed by 0.1 and 0.2 J/m². The second was calculated to wet fully, so its value is just twice silver's surface energy. The other structures are unchecked, as are films of Sb, Bi and compounds.", "properties": {"work of adhesion": {"bar": "missed, with an error in a change of 1.30 J/m² where at most 0.45 was allowed, on 4 independent changes where 8 were needed", "least_change_taken_as_resolved": "1.5 J/m²"}}}, "warnings": ["This face's ending names its highest atoms, or an ionic crystal's highest cation, which needn't make up its whole outer plane.", "The film is perfectly ordered, and none of its elements is let gather at a face. Its contact angle is only formal."], "work_of_adhesion_J_per_m2": 3.53, "work_to_part_J_per_m2": 3.53, "work_to_part_before_sides_relax_J_per_m2": 3.93, "work_to_part_by_PET_MAD_J_per_m2": 2.93, "given_back_as_sides_relax_J_per_m2": {"film": 0.27, "ceramic": 0.13}, "contact_angle_degrees": 40, "metal_surface_energy_J_per_m2": 2.0, "ceramic_surface_energy_mean_of_both_faces_J_per_m2": 3.71, "first_layer_above_highest_ceramic_atom_angstrom": 2.31, "first_layer_to_nearest_ceramic_atom": {"Al–N": {"least_angstrom": 2.5, "mean_angstrom": 3.12, "film_atoms": 4, "film_atoms_near_the_least": 1, "near_means_within_angstrom": 0.35}, "Al–Ta": {"least_angstrom": 2.64, "mean_angstrom": 2.8, "film_atoms": 4, "film_atoms_near_the_least": 4, "near_means_within_angstrom": 0.35}, "Ni–N": {"least_angstrom": 2.75, "mean_angstrom": 3.22, "film_atoms": 4, "film_atoms_near_the_least": 2, "near_means_within_angstrom": 0.35}, "Ni–Ta": {"least_angstrom": 2.51, "mean_angstrom": 2.75, "film_atoms": 4, "film_atoms_near_the_least": 2, "near_means_within_angstrom": 0.35}}, "in_the_top_angstrom_of_a_cell_of_the_bare_face": "1 Ta and 1 N", "area_angstrom2": 45.0, "film_principal_strains": [0.0214, -0.0464], "angle_as_laid_between_film_shortest_in_plane_bond_and_face_shortest_repeat_degrees": 11.4, "k_mesh": [5, 3, 1], "crystals": ["TaN is indexed in P-6m2, with a = 2.930 Å, c = 2.880 Å, as DFT relaxed it. It started from the Crystallography Open Database's entry 1538016, which PET-MAD relaxed first.", "NiAl is indexed in Pm-3m, with a = 2.857 Å, as DFT relaxed it. It started from the Crystallography Open Database's entry 9008802, which PET-MAD relaxed first."], "structure_relaxed_by_PET_MAD": {"cell_angstrom": [[-5.153, -2.737, 0.0], [6.127, -5.474, 0.0], [0.0, 0.0, 27.346]], "elements": ["N", "N", "N", "N", "Ta", "Ta", "Ta", "Ta", "N", "N", "N", "N", "Ta", "Ta", "Ta", "Ta", "N", "N", "N", "N", "Ta", "Ta", "Ta", "Ta", "N", "N", "N", "N", "Ta", "Ta", "Ta", "Ta", "N", "N", "N", "N", "Ta", "Ta", "Ta", "Ta", "Al", "Al", "Al", "Al", "Ni", "Ni", "Ni", "Ni", "Al", "Al", "Al", "Al", "Ni", "Ni", "Ni", "Ni", "Al", "Al", "Al", "Al", "Ni", "Ni", "Ni", "Ni", "Al", "Al", "Al", "Al", "Ni", "Ni", "Ni", "Ni"], "positions_angstrom": [[-0.085, -3.107, 5.5], [-4.193, -3.107, 5.5], [2.979, -5.844, 5.5], [-1.13, -5.844, 5.5], [2.152, -3.96, 5.764], [-1.956, -3.96, 5.764], [-0.912, -1.223, 5.764], [1.107, -6.698, 5.764], [1.076, -5.117, 7.324], [2.121, -2.38, 7.324], [-1.988, -2.38, 7.324], [5.184, -5.117, 7.324], [0.06, -3.16, 7.636], [-4.048, -3.16, 7.636], [3.124, -5.898, 7.636], [-0.984, -5.898, 7.636], [-0.939, -4.346, 9.235], [0.106, -1.608, 9.235], [2.125, -7.083, 9.235], [3.169, -4.346, 9.235], [1.127, -5.131, 9.555], [2.165, -2.399, 9.551], [-1.944, -2.393, 9.547], [5.228, -5.131, 9.551], [1.174, -3.59, 11.148], [-2.945, -3.58, 11.139], [4.235, -6.32, 11.137], [0.131, -6.32, 11.155], [-0.896, -4.356, 11.47], [0.142, -1.626, 11.459], [2.187, -7.1, 11.479], [3.227, -4.371, 11.492], [-0.823, -2.826, 12.941], [-4.926, -2.824, 12.927], [2.297, -5.568, 13.028], [-1.857, -5.561, 12.927], [1.203, -3.573, 13.41], [-2.954, -3.652, 13.385], [4.324, -6.369, 13.462], [0.2, -6.303, 13.384], [-4.552, -4.684, 15.664], [-2.767, -8.127, 15.495], [-7.023, -6.051, 15.852], [-0.216, -6.861, 15.929], [-4.048, -2.28, 15.778], [-2.339, -5.699, 15.69], [-6.76, -3.703, 15.957], [-4.912, -7.199, 15.753], [-5.374, -3.014, 17.82], [-3.617, -6.439, 17.735], [-8.014, -4.412, 17.849], [-1.063, -5.086, 17.802], [-3.241, -4.063, 17.823], [-1.486, -7.497, 17.843], [-5.778, -5.411, 17.81], [-4.011, -8.819, 17.811], [-4.517, -4.74, 19.825], [-2.742, -8.161, 19.825], [-7.094, -6.108, 19.825], [-0.165, -6.793, 19.825], [-4.117, -2.345, 19.825], [-2.341, -5.766, 19.825], [-6.693, -3.713, 19.825], [-4.918, -7.135, 19.825], [-5.405, -3.029, 21.846], [-3.63, -6.45, 21.846], [-7.982, -4.398, 21.846], [-1.053, -5.082, 21.846], [-3.229, -4.055, 21.846], [-1.454, -7.477, 21.846], [-5.806, -5.424, 21.846], [-4.03, -8.846, 21.846]]}, "structure_relaxed_by_DFT": {"cell_angstrom": [[-5.153, -2.737, 0.0], [6.127, -5.474, 0.0], [0.0, 0.0, 27.346]], "elements": ["N", "N", "N", "N", "Ta", "Ta", "Ta", "Ta", "N", "N", "N", "N", "Ta", "Ta", "Ta", "Ta", "N", "N", "N", "N", "Ta", "Ta", "Ta", "Ta", "N", "N", "N", "N", "Ta", "Ta", "Ta", "Ta", "N", "N", "N", "N", "Ta", "Ta", "Ta", "Ta", "Al", "Al", "Al", "Al", "Ni", "Ni", "Ni", "Ni", "Al", "Al", "Al", "Al", "Ni", "Ni", "Ni", "Ni", "Al", "Al", "Al", "Al", "Ni", "Ni", "Ni", "Ni", "Al", "Al", "Al", "Al", "Ni", "Ni", "Ni", "Ni"], "positions_angstrom": [[-0.085, -3.107, 5.5], [-4.193, -3.107, 5.5], [2.979, -5.844, 5.5], [-1.13, -5.844, 5.5], [2.152, -3.96, 5.764], [-1.956, -3.96, 5.764], [-0.912, -1.223, 5.764], [1.107, -6.698, 5.764], [1.076, -5.117, 7.324], [2.121, -2.38, 7.324], [-1.988, -2.38, 7.324], [5.184, -5.117, 7.324], [0.06, -3.16, 7.636], [-4.048, -3.16, 7.636], [3.124, -5.898, 7.636], [-0.984, -5.898, 7.636], [-0.939, -4.346, 9.235], [0.106, -1.608, 9.235], [2.125, -7.083, 9.235], [3.169, -4.346, 9.235], [1.119, -5.132, 9.556], [2.161, -2.396, 9.548], [-1.951, -2.39, 9.545], [5.226, -5.128, 9.55], [1.166, -3.587, 11.139], [-2.952, -3.574, 11.132], [4.229, -6.316, 11.131], [0.124, -6.314, 11.146], [-0.908, -4.351, 11.464], [0.14, -1.618, 11.445], [2.18, -7.091, 11.482], [3.221, -4.367, 11.482], [-0.843, -2.81, 12.924], [-4.941, -2.819, 12.922], [2.286, -5.557, 13.015], [-1.886, -5.554, 12.922], [1.184, -3.573, 13.39], [-2.977, -3.654, 13.382], [4.345, -6.352, 13.45], [0.166, -6.276, 13.384], [-4.53, -4.704, 15.679], [-2.74, -8.141, 15.505], [-6.989, -6.084, 15.856], [-0.196, -6.9, 15.928], [-4.005, -2.294, 15.776], [-2.298, -5.708, 15.641], [-6.761, -3.743, 15.955], [-4.892, -7.24, 15.727], [-5.36, -3.039, 17.806], [-3.594, -6.462, 17.702], [-7.993, -4.442, 17.846], [-1.044, -5.116, 17.784], [-3.222, -4.088, 17.802], [-1.476, -7.534, 17.842], [-5.751, -5.441, 17.811], [-3.99, -8.84, 17.795], [-4.503, -4.762, 19.812], [-2.727, -8.183, 19.812], [-7.079, -6.13, 19.812], [-0.151, -6.814, 19.812], [-4.102, -2.366, 19.812], [-2.327, -5.788, 19.812], [-6.679, -3.735, 19.812], [-4.903, -7.157, 19.812], [-5.39, -3.051, 21.832], [-3.615, -6.472, 21.832], [-7.967, -4.419, 21.832], [-1.038, -5.104, 21.832], [-3.214, -4.077, 21.832], [-1.439, -7.499, 21.832], [-5.791, -5.446, 21.832], [-4.016, -8.867, 21.832]]}, "run_times": ["search of a film's placings with PET-MAD (72 atoms): 50 s on 16 vCPUs (AMD EPYC).", "r²SCAN+rVV10 relaxation of a slab, 5 runs (32 to 72 atoms): 42 to 78 s each on 16 vCPUs (AMD EPYC)."]}